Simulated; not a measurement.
{"formula": "Ca2MgBi2", "space_group": "Cmc2_1", "property": "orbital make-up of the electronic states", "method": {"name": "r²SCAN+rVV10, with Löwdin's projections of the states", "program": "our DFT code", "known_error": "In our tests on 61 crystals, our DFT code and VASP agreed within 0.05 eV on a centre and 1 point on a share nine times in ten, but another choice of orbitals often changes a share by 10 to 60% of itself, and typically moves a centre by 0.1 eV, or by 0.3 for an early metal's d and 0.7 for a metal's p."}, "notes": ["Our DFT code projects the states on free atoms' orbitals, made orthogonal by Löwdin's method, and our own script averages over energy, so counts and shares are approximate.", "A shell's centre is the mean energy of the middle 80% of its filled states, over all its element's atoms, and its marks are the means around their 10% and 90% points. Its count includes its share of the bonds, so a formally empty shell has one too.", "Energies are from the valence-band top, and states are counted down to −17 eV. A shell may have gaps between its marks, so its centre is a mean and needn't be a level. Weight in a distant band can pull a mark far out, and the centre too.", "The shares of the highest filled and the lowest empty state are means over any states that are degenerate with them. Those within 0.3 eV can differ, since a flatter band nearby can outweigh that state.", "The rest of the states lies in shells that aren't named, such as most elements' outer s, or in no orbital, as between the atoms. Most metals' empty p shells aren't projected on, so their neighbours' counts and shares take in part of that weight.", "The empty d shell of Ca is projected on for the shares, and not for the counts.", "The d shell of Ca is wide enough to take in part of the neighbours' states, so its weight in the filled states can be too high.", "These states are calculated without spin–orbit coupling, which would split Bi 6p, and could mix or swap the make-up of the band edges.", "The remaining notes are on the crystal's structure and ground state.", "The ground state's two gaps alone don't show whether spin–orbit coupling has inverted the bands.", "Without spin–orbit coupling, the gap in r²SCAN+rVV10 of a compound of Pb, Bi or Po can be far wider than the real one, as it is in PbTe and Bi₂Te₃.", "With spin–orbit coupling a gap in r²SCAN+rVV10 is usually too narrow, unless the bands are inverted, so it needn't be nearer the real one than the gap without."], "structure": {"cell": {"a": 4.726, "b": 17.624, "c": 7.444}, "sites": [["Ca", "4a", 0, 0.023, 0], ["Ca", "4a", 0, 0.1982, 0.3198], ["Mg", "4a", 0, 0.401, 0.1697], ["Bi", "4a", 0, 0.178, 0.7752], ["Bi", "4a", 0, 0.433, 0.7798]], "relaxed_in": "r²SCAN+rVV10", "starting_structure": "a calculated one from the Open Quantum Materials Database"}, "values": {"filled_shells": {"Bi 6s": {"electrons_per_atom": 1.8, "centre_eV": -10.66, "lower_mark_eV": -11.0, "upper_mark_eV": -9.5}, "Bi 6p": {"electrons_per_atom": 4.9, "centre_eV": -2.06, "lower_mark_eV": -3.7, "upper_mark_eV": -1.0}}, "shares_within_0.3_eV_of_the_valence_band_top_percent": {"Bi 6p": 84, "Ca 3d": 13, "the rest": 3}, "shares_within_0.3_eV_of_the_conduction_band_bottom_percent": {"Ca 3d": 70, "Bi 6p": 3, "Bi 6s": 1, "the rest": 25}, "shares_of_the_highest_filled_state_percent": {"Bi 6p": 87, "Ca 3d": 10, "the rest": 3}, "shares_of_the_lowest_empty_state_percent": {"Ca 3d": 70, "Bi 6s": 1, "Bi 6p": 1, "the rest": 28}}, "ground_state": {"method": "r²SCAN+rVV10", "program": "our DFT code", "energy_above_hull_meV_per_atom": 0, "magnetic_order": "none"}, "run_times": {"this_property": ["Our DFT code, r²SCAN+rVV10 single point with density of states, 2 runs (10 atoms, 196 k-points, 1,152-point k-mesh for the density of states): 58 to 73 s each on 16 vCPUs (AMD EPYC).", "Of these, the runs added for the analysis of the shells (methods run: r²SCAN+rVV10) used 15 vCPU-minutes.", "Of these, the runs added for the analysis of the band edges (methods run: r²SCAN+rVV10) used 19 vCPU-minutes.", "A calculation may also rest on runs that weren't added for it."]}}